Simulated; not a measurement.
{"formula": "AgNb3O8", "space_group": "Ibam", "property": "point defect", "of": {"defect": "Ti on Nb's site", "site": ["Nb", "8j", 0.245, 0.2338, 0]}, "method": {"name": "HSE06 supercell at one k-point, with the atoms held where r²SCAN left them after a search in PBEsol, and corrected for its size", "program": "VASP 6.6.1, with our DFT code for the band gap and the permittivities, and pydefect 0.10.1 for the correction", "known_error": "Only two deep acceptors' levels were checked, which were 0.06 and 0.13 eV deeper than measured; it binds localised holes less deeply than our study in r²SCAN, by up to 2 eV in the widest gaps."}, "notes": ["Where Ti has a partly filled d or f shell, its levels are less sure, since its structures and spins are r²SCAN's, and a hybrid too can misplace such a shell.", "This Ti has no valence electron left to give once the defect's charge is −1, so at +1 the further holes are on the host's atoms, some of which may have formed a new bond. Only the nearest neighbours are listed, so longer bonds may be left out.", "In such a compound of Nb, HSE06's gap may be too wide as well as too narrow, and the levels' depths err with it.", "The remaining notes are on the crystal's structure and ground state.", "The measured crystal that matches it was made under high pressure, and may be only metastable at normal pressure.", "A real form can lie above another if it is made at high pressure or temperature. DFT can also misrank two forms, as r²SCAN puts rutile above anatase, and hcp Co above bcc.", "r²SCAN puts Cu's and Ag's filled d levels too high, so such a compound's gap is typically 0.8 to 1.5 eV too narrow, and can close."], "caution": "Some of these results are doubtful; see the notes after them.", "values": {"host_band_gap_eV": 3.04, "stable_charges": null, "transition_levels": [{"charges": "+1/-1", "above_valence_band_eV": null, "below_conduction_band_eV": null}]}, "structure": {"cell": {"a": 7.399, "b": 10.355, "c": 7.049}, "sites": [["Ag", "4a", 0, 0, 0.25], ["Nb", "4b", 0.5, 0, 0.25], ["Nb", "8j", 0.245, 0.2338, 0], ["O", "8j", 0.0125, 0.1682, 0], ["O", "8j", 0.1094, 0.5746, 0], ["O", "16k", 0.1925, 0.3581, 0.1994]], "relaxed_in": "r²SCAN", "starting_structure": "a measured one from the Crystallography Open Database"}, "ground_state": {"method": "r²SCAN", "program": "our DFT code", "energy_above_hull_meV_per_atom": 9, "magnetic_order": "none"}, "notes_on_the_results": {"notes": ["Charges from +1 to −1 were calculated, in a supercell of 96 atoms whose images lie 10.2 Å apart. There, at one k-point, VASP relaxed eight defect structures with PBEsol, and then, with r²SCAN, the best at each charge that the defect held. A relaxation stops, often at its first step in the second functional, once it is predicted to gain under 4 meV more in the first or 8 meV in the second, and that gain is counted. One that runs out of steps may have up to 50 meV left. The size correction (after Kumagai and Oba) uses a static permittivity of 24 to 75 by axis. Of two sites it is on the one that is lowest at a charge of −1, by 0.32 eV in PBEsol. Its other charges were started only there, and on another site its levels may differ.", "VASP then ran HSE06 on three of the defect's structures and on the perfect cell, with the atoms held. Those are the states that were stable in r²SCAN or might become so, and the hybrid hasn't tested any other charge. The valence-band top is the perfect cell's highest level, moved by r²SCAN's step from its k-point to the true top, and the gap of 3.0 eV is HSE06's by our DFT code.", "The study in r²SCAN has these doubts. A hole traps itself beside it by 0.58 eV, and in the perfect crystal by 0.47 eV, so the defect hardly binds it, and the energy and levels at a charge of 0 aren't counted. The hybrid ran only on its structures, so a level beside a charge of 0 isn't settled here either.", "As the Fermi level rises through the gap, the defect's charge seems to go from +1 to −1. (+1/−1) isn't settled, and came out 0.56 eV above the valence-band top and 2.48 eV below the conduction-band bottom. It takes more than one electron at once (negative U), and there the charge 0 lies 0.14 eV higher.", "Counting from the valence-band top, the study from r²SCAN's energies, in the same gap, has (+1/0) unsettled at 0.44 eV; (0/−1) at 0.58 eV. Not all of that study's levels are settled.", "At a charge of −1, it has 5 O at 1.83 to 2.24 Å, where Nb had 5 O at 1.85 to 2.22 Å. At a charge of +1, it has 6 O at 1.86 to 2.07 Å, where Nb had 5 O at 1.85 to 2.22 Å, and lies 0.4 Å off the site, and 2 O atoms have moved 0.6 to 0.7 Å off their sites.", "At a charge of +1, HSE06 leaves a force of 1.1 eV/Å, net of any in the perfect cell, on an atom, so that state might gain up to some tenths of an eV by relaxing. The study in r²SCAN traps a hole 0.58 eV from the valence-band top, at a charge of 0. Methods can differ by half an eV or more on such a carrier, even on one structure.", "The remaining notes are on the crystal's structure and ground state.", "The crystal lies 9 meV per atom above another structure of this formula, one built by analogy with a form of AgTa₃O₈, in space group P2_1/c."]}, "run_times": {"this_property": ["Our DFT code, r²SCAN single point (24 atoms, 45 k-points): 9 s on 4 vCPUs (Intel Xeon).", "Our DFT code, HSE06 single point with band energies (24 atoms, 45 k-points, bands at 2 k-points): 2.2 min on 16 vCPUs (Intel Xeon).", "Our DFT code, r²SCAN single point with band energies (24 atoms, 4×4×4 k-mesh, bands at 4 k-points): 19 s on 4 vCPUs (Intel Xeon).", "Our DFT code, r²SCAN DFPT Γ-point phonons, permittivity and Born charges with their ground state (24 atoms, 72 k-points, 192-point k-mesh for the field's response in a reduced basis): 39 min on 16 vCPUs (Intel Xeon).", "pydefect, finite-size charge corrections, 15 runs: 2 to 7 s each on 4 vCPUs (AMD EPYC), summing to 60 s.", "Its runs, timed or not, include those on the perfect crystal, and the semilocal search for the defect's structures."]}}